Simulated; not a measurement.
{"formula": "CaLa6Zn2", "space_group": "C2/m", "property": "relaxed structure and formation energy", "method": {"name": "r²SCAN", "program": "dft", "known_error": "On alloys and other crystals with few anions or none in our tests, it missed measured formation enthalpies by 0.05 eV per atom and volumes by 1.5% on average. Its competing phases and elements may have used any of our builds. Put on one zero, their energies agreed within 0.13 meV per atom in nine of ten, but about one magnetic run in fifty ended in another state."}, "notes": ["The hull is built from a list of measured and predicted phases of these elements, in the same method. Most of those were relaxed by a learned potential and then loosely by DFT, which in a few left the potential's cell as it was.", "The states at the Fermi level are averaged over about 0.1 eV.", "A label such as La1 counts that element's sites, in the structure's order.", "The formation energy is relative to fcc Ca, double hcp La and hcp Zn.", "Our list of phases has no other structure of this formula, so none was compared."], "caution": "Some of these results are doubtful; see the notes after them.", "structure": {"cell": {"a": 13.237, "b": 3.804, "c": 12.425, "beta": 109.68}, "sites": [["Ca", "2a", 0, 0, 0], ["La", "4i", 0.03, 0, 0.3265], ["La", "4i", 0.3063, 0, 0.1278], ["La", "4i", 0.3071, 0, 0.4035], ["Zn", "4i", 0.3563, 0, 0.8031]], "relaxed_in": "r²SCAN", "before_relaxation": {"source": "a calculated one from the Alexandria database", "space_group": "C2/m", "cell": {"a": 13.226, "b": 3.796, "c": 12.32, "beta": 109.44}, "sites": [["Ca", "2a", 0, 0, 0], ["La", "4i", 0.0245, 0, 0.3303], ["La", "4i", 0.3054, 0, 0.1267], ["La", "4i", 0.3062, 0, 0.4061], ["Zn", "4i", 0.3567, 0, 0.7996]]}}, "values": {"formation_energy_eV_per_atom": -0.149, "energy_above_hull_meV_per_atom": 12, "cohesive_energy_eV_per_atom": 3.33, "band_gap_eV": 0.0, "states_at_fermi_level_per_eV_per_atom": 0.9, "unenhanced_sommerfeld_coefficient_mJ_per_K2_per_mol_of_atoms": 2.11, "density_g_per_cm3": 5.66, "volume_Å3_per_atom": 32.73, "magnetic_order": "ferromagnetic", "kind_of_order_is_decided_in_this_method": false, "net_moment_μB_per_formula_unit": 0.45, "dimensions_of_bonding": 3, "is_polar": false, "nearest_neighbours_Å": {"Ca–Zn": 3.18, "La–Zn": 3.18}, "neighbours": {"Ca": "4 Zn at 3.18 Å, 2 Ca at 3.80 Å and 8 La (2 at 3.82, 4 at 3.93 and 2 at 3.94 Å)", "La1": "2 Zn at 3.18 Å, 9 La at 3.47 to 3.89 Å and 1 Ca at 3.94 Å [distorted anticuboctahedron]", "La2": "2 Zn at 3.20 Å, 7 La at 3.42 to 3.80 Å and 3 Ca (1 at 3.82 and 2 at 3.93 Å)", "La3": "2 Zn at 3.34 Å and 10 La at 3.42 to 3.89 Å [distorted anticuboctahedron]", "Zn": "2 Ca at 3.18 Å and 6 La (2 at 3.18, 2 at 3.20 and 2 at 3.34 Å)"}, "shortest_distances_of_other_pairs_Å": {"Zn–Zn": 3.8}, "lowest_mixture_of_other_formulas": [{"formula": "La2Zn", "space_group": "I4/mmm", "share_of_atoms": 0.667, "formation_energy_eV_per_atom": -0.242, "structure_is_by_analogy": true}, {"formula": "La", "share_of_atoms": 0.222}, {"formula": "Ca", "share_of_atoms": 0.111}], "energy_above_that_mixture_meV_per_atom": 12}, "notes_on_the_results": {"notes": ["DFT reaches this structure both by itself and after a learned potential has taken the relaxation's first steps. No distortion of lower symmetry was looked for, except any that an order of spins or orbitals brings, so the crystal may be unstable against one.", "The magnetic order is undecided, since a rougher run with opposed spins, which are slight within the atomic spheres, ended near or below parallel spins and wasn't followed up. DFT often gives a metal weak moments that the real one lacks, so this one's may not be real."]}, "run_times": {"relaxation_and_ground_state": ["The learned potential PET-MAD, first guess at the structure, which DFT may not use (9 atoms): 12 s on 4 vCPUs (Intel Xeon).", "r²SCAN single point, 4 runs (9 atoms): from 15 s (135 k-points, light settings) to 53 s (36 k-points, spin-polarised) on 4 vCPUs (AMD EPYC), summing to 1.9 min.", "r²SCAN single point, 20 runs (9 atoms): from 14 s (320 k-points) to 63 s (320 k-points, spin-polarised) on 16 vCPUs, summing to 10 min.", "r²SCAN relaxation, 5 runs (9 atoms): from 22 s (144 k-points, 7 steps) to 43 s (144 k-points, spin-polarised, 4 steps) on 16 vCPUs, summing to 2.4 min.", "r²SCAN single point with band energies (9 atoms, 320 k-points, bands at 236 k-points, spin-polarised): 97 s on 16 vCPUs (AMD EPYC).", "Together these used 4.0 vCPU-hours."]}}